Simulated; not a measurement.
{"formula": "Ba7Zr(BO3)6", "space_group": "R-3", "property": "point defect", "of": {"defect": "Zr on Ba's site", "site": ["Ba", "3a", 0, 0, 0]}, "method": {"name": "r²SCAN supercell at one k-point, searched from several starting structures in PBEsol, corrected for its size, and set against HSE06's band edges", "program": "VASP 6.6.1, with our DFT code for the band edges and the permittivity, and pydefect 0.10.1 for the correction"}, "notes": ["Charges from +2 to 0 were calculated, in a supercell of 64 atoms whose images lie 10.0 Å apart. There, at one mean-value k-point, away from Γ, VASP relaxed twelve defect structures with PBEsol, and then, with r²SCAN, the best at each charge that the defect held. A relaxation stops, often at its first step in the second functional, once it is predicted to gain under 4 meV more in the first or 8 meV in the second, and that gain is counted. One that runs out of steps may have up to 50 meV left. The size correction (after Kumagai and Oba) uses a static permittivity of 12.1 to 12.5 by axis. Of two sites it is on the one that is lowest at a charge of +2, by 1.19 eV in PBEsol. Its other charges were started only there, and on another site its levels may differ.", "Where Zr has a partly filled d or f shell, its levels are less sure, since r²SCAN misplaces such a shell.", "Each charge's spin was chosen at a k-point that splits degenerate levels, and in PBEsol unless another came close there, so a higher one may be the true one. Only the nearest neighbours are listed, so longer bonds may be left out. HSE06 often makes so wide a gap too narrow, by a few tenths of an eV or, in the widest, by over 2 eV, so levels may lie further from one edge or both than is given, and one just inside the true gap may be missed. The edges' error also passes into the formation energies of charged states, and of those with a shallow or localised carrier.", "The remaining notes are on the crystal's structure and ground state.", "The gap in r²SCAN is typically 20 to 30% too narrow, by our tests."], "caution": "Some of these results are doubtful; see the notes after them.", "values": {"host_band_gap_eV": 5.74, "stable_charges": [2, 1], "further_charges_may_be_stable": true, "transition_levels": [{"charges": "+2/+1", "above_valence_band_eV": null, "below_conduction_band_eV": null}], "formation_energy_with_fermi_level_at_valence_band_top_eV": {"+2": -6.94, "+1": null}, "formation_energy_with_fermi_level_in_mid_gap_eV": -1.2, "growth_for_these_energies": {"favours_the_defect": "most", "chemical_potentials_from_elements_at_0_K_eV": {"Zr": -2.59, "Ba": -2.18}, "in_equilibrium_with": ["solid BaZr(BO₃)₂ from the Materials Project", "solid ZrB₂ from the Materials Project", "solid BaZrO₃ from the Materials Project"]}, "opposite_growth": {"chemical_potentials_from_elements_at_0_K_eV": {"Zr": -9.85, "Ba": -5.41}, "in_equilibrium_with": ["O₂ gas at 1000 K and 1 bar", "solid Ba₃(BO₃)₂ from our own calculations", "solid BaB₂O₄ from the Materials Project"], "adds_to_formation_energy_eV": 4.03}, "unpaired_electrons": {"+2": 0, "+1": 1}}, "structure": {"cell": {"a": 13.146, "c": 9.697}, "sites": [["Ba", "3a", 0, 0, 0], ["Ba", "18f", 0.0396, 0.4667, 0.309], ["Zr", "3b", 0, 0, 0.5], ["B", "18f", 0.0583, 0.1952, 0.248], ["O", "18f", -0.0032, 0.7459, 0.7961], ["O", "18f", 0.0382, 0.1495, 0.3839], ["O", "18f", 0.0443, 0.8656, 0.1677]], "relaxed_in": "r²SCAN", "starting_structure": "a guess, made by putting other elements into another crystal's structure, and relaxing or resizing it with learned potentials"}, "ground_state": {"method": "r²SCAN", "program": "our DFT code", "energy_above_hull_meV_per_atom": 0, "magnetic_order": "none"}, "notes_on_the_results": {"notes": ["Aligned by the mean electrostatic potential, HSE06's valence-band top lies 0.82 eV below r²SCAN's, and its conduction-band bottom 0.39 eV above r²SCAN's, whose gap is 4.53 eV with the supercell's settings. Unless it is said below, a deep level stays put while those edges move, so its depth changes by that edge's shift.", "It isn't known whether the defect can turn negative.", "At a charge of +2, it has 6 O at 2.13 Å, where Ba had 6 O at 2.67 Å. At a charge of +1 the defect has the localised electron. 86% of its orbital is on one Zr. The Zr's 6 bonds to O, of 2.13 Å, lengthen by between 0.04 and 0.17 Å.", "The following capture's numbers are only for information, and aren't settled, since the energy of one of its two charges isn't. At a charge of +1 the defect can capture a hole from the valence-band top, which frees 4.18 eV. The atoms then move, by 2.5 amu^½ Å in mass-weighted distance, and give 1.32 eV to phonons, so the emission peaks at 2.86 eV. Of that relaxation, 0.49 eV is the correction for the cell's size, mostly for the ions' polarisation beyond it. The motion and its forces are only those within the cell. By the forces that set off that motion, the phonons' mean energy is 80 meV, and so the Huang–Rhys factor is 16. That makes the band 0.77 eV wide at half its height in the cold, and 0.80 eV at 300 K. The two states' parabolas cross 1.6 eV up, which is the classical barrier to capture without light. Any error in HSE06's gap passes into these energies.", "These further numbers aren't settled. By r²SCAN's own states, at +2, +1 and 0, without the trapped one, the metastable (+1/0) lies 0.98 eV below the conduction-band bottom, and (+2/0) lies 0.71 eV below the conduction-band bottom. A carrier in a wide orbital is counted from its band edge there, and moves with it from r²SCAN to HSE06. The energy of so spread an electron depends on the cell. At its one k-point, the perfect crystal's lowest empty level lies 0.10 eV above the conduction-band bottom.", "At a charge of +1 the electron settles deeply on Zr, whose empty d levels r²SCAN may put far too low, so that charge's energy and levels aren't settled. Whether a charge more negative than +1 is stable isn't known, since that turns on an energy that this method can't give.", "These numbers aren't settled, and are only for information. With the Fermi level at the valence-band top, the formation energy came out at −2.76 eV at a charge of +1 and 2.84 eV or less at 0. A bound isn't a run's energy, but that of the next charge with a weakly bound carrier added. A localised carrier's energy is from an orbital of the distorted cell without it, and moves with its band edge from r²SCAN to HSE06. Counted from the valence-band top, the runs put the level (+2/+1) at 4.18 eV.", "O₂ is taken as no richer than at 1000 K and 1 bar, and all else is at 0 K. With the Fermi level less than 3.47 eV above the valence-band top its energy is below zero, so it would form until it had pushed the Fermi level back."], "on_the_method": {"known_error": "This sort of defect wasn't checked systematically, but donors' levels deeper than 0.1 eV were 0.4 eV from measured ones on average, and anion vacancies' 0.6 eV; formation energies were 0.5 eV off for Schottky and Frenkel pairs, nearly all in halides, and a like calculation of neutral oxygen vacancies was 0.8 eV off."}}, "run_times": {"this_property": ["Our DFT code, r²SCAN single point (32 atoms, 3×3×3 k-mesh): 19 s on 4 vCPUs (Intel Xeon).", "Our DFT code, HSE06 single point with band energies (32 atoms, 3×3×3 k-mesh, bands at 1 k-point): 2.6 min on 16 vCPUs (AMD EPYC).", "Our DFT code, r²SCAN single point with band energies (32 atoms, 54 k-points, bands at 4 k-points): 10 s on 16 vCPUs (AMD EPYC).", "Our DFT code, r²SCAN DFPT Γ-point phonons, permittivity and Born charges with their ground state (32 atoms, 3×3×3 k-mesh, further k-points of its own for the field's response): 58 s on 16 vCPUs (AMD EPYC).", "pydefect, finite-size charge corrections, 13 runs: 3 to 6 s each on 4 vCPUs (AMD EPYC), summing to 42 s.", "Its runs, timed or not, include those on the perfect crystal, and any on an element, but not those behind its hull of competing phases."]}}